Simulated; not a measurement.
{"formula": "NaOH", "space_group": "P2_1/m", "property": "Bader charges", "method": {"name": "r²SCAN+rVV10, with Bader's analysis of the density", "program": "our DFT code", "known_error": "In our tests on over 100 crystals, our DFT code's and VASP's mean charges of an element differed by 0.01 e in the median, and by about 0.3 e at most, in perchlorates, where our DFT code's match a calculation with all the electrons."}, "notes": ["A Bader charge is not an oxidation state: in a salt it's usually smaller, and in an alloy it also counts how the atoms share the space.", "Our own script averages the atoms' charges, and gives any maximum of the density on a bond between two like atoms of a non-metal or metalloid to those atoms.", "The remaining notes are on the crystal's structure and ground state.", "The gap in r²SCAN+rVV10 is typically 20 to 30% too narrow, by our tests."], "values": {"mean_charges_e": {"Na": 0.87, "O": -1.38, "H": 0.51}, "mean_basin_volumes_Å3": {"Na": 8.2, "O": 18.3, "H": 2.5}}, "structure": {"cell": {"a": 3.328, "b": 3.47, "c": 5.14, "beta": 101.31}, "sites": [["Na", "2e", 0.1919, 0.25, 0.301], ["O", "2e", 0.2914, 0.25, 0.758], ["H", "2e", 0.5072, 0.25, 0.9131]], "relaxed_in": "r²SCAN+rVV10", "starting_structure": "a calculated one from the Materials Project"}, "ground_state": {"method": "r²SCAN+rVV10", "program": "our DFT code", "energy_above_hull_meV_per_atom": 10, "magnetic_order": "none"}, "notes_on_the_results": {"notes": ["The remaining notes are on the crystal's structure and ground state.", "The crystal lies 10 meV per atom above another structure of this formula, one from the Materials Project in space group Pbcm."]}, "run_times": {"this_property": ["Our DFT code, r²SCAN+rVV10 single point with Bader charges (6 atoms, 616 k-points): 9 s on 4 vCPUs (AMD EPYC)."]}}